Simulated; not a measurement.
{"formula": "Gd3Ni13B2", "space_group": "P6/mmm", "property": "magnetic moments under pressure", "method": {"name": "r²SCAN, from cells of slightly less and more volume with the shape and atoms relaxed, at 0 K", "program": "dft", "known_error": "In our tests of r²SCAN on three strongly magnetic metals, the net moment's fall with pressure was within 12% of the measured one in two of them, but three times too small in YFe₂, and in 29 crystals whose d ln m/d ln V was 1 or more, another meta-GGA found no magnetic order in half, and typically differed by a factor of two in the rest."}, "notes": ["The remaining notes are on the crystal's structure and ground state.", "r²SCAN can give a metal moments that are too large, or that the real one lacks, and can choose the wrong order."], "structure": {"cell": {"a": 4.931, "c": 10.804}, "sites": [["Gd", "1a", 0, 0, 0], ["Gd", "2e", 0, 0, 0.3275], ["Ni", "3g", 0.5, 0, 0.5], ["Ni", "4h", "1/3", "2/3", 0.3197], ["Ni", "6i", 0.5, 0, 0.1336], ["B", "2c", "1/3", "2/3", 0]], "relaxed_in": "r²SCAN", "starting_structure": "a calculated one from the Open Quantum Materials Database"}, "values": {"log_moment_slope_with_log_volume": 0.33, "hydrostatic_bulk_modulus_GPa": 166}, "ground_state": {"method": "r²SCAN", "program": "dft", "energy_above_hull_meV_per_atom": 3, "magnetic_order": "ferrimagnetic"}, "notes_on_the_results": {"notes": ["With 2% less and more volume (steps of 0.02 in ln V), and the shape and atoms relaxed, in the same magnetic order, the pressure changes by +3.49 and −3.17 GPa, which is a bulk modulus of 166 GPa. Each 1% of volume changes a by 0.36% and c by 0.28%.", "The integral of the spin density's size, which is 1.43 μB per atom, changes by −0.66% when squeezed and by +0.67% when stretched, so d ln m/d ln V is 0.33. The net moment changes by +0.059 and −0.059 μB per formula unit."]}, "run_times": {"this_property": ["r²SCAN relaxation in a fixed cell, 5 runs (18 atoms, 500 k-points, spin-polarised): from 40 s to 92 s (both of those: 3 steps) on 16 vCPUs, summing to 4.3 min."]}}